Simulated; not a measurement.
{"formula": "BiSb3S6", "space_group": "P2_1/m", "property": "band gap under pressure", "method": {"name": "r²SCAN+rVV10, from cells of slightly less and more volume with the shape and atoms relaxed, at 0 K", "program": "dft", "known_error": "In our tests of r²SCAN on nine mostly stiff crystals without moments, the gap's dE/d ln V was on average 1.0 eV from the measured one and its dE/dP 7 meV per GPa, though a soft crystal's error per GPa can be many times that."}, "notes": ["Its molecules, chains or layers are only weakly bound to one another, so the modulus, and any slope per GPa, is rough.", "The slopes leave out spin–orbit coupling, which can change them.", "The remaining notes are on the crystal's structure and ground state.", "Without spin–orbit coupling, a narrow gap in r²SCAN+rVV10 of a compound of Sb, Te, Hg or Tl can be too wide as well as too narrow.", "With spin–orbit coupling a gap in r²SCAN+rVV10 is usually too narrow, so it needn't be nearer the real one than the gap without."], "structure": {"cell": {"a": 11.314, "b": 3.868, "c": 11.591, "beta": 100.21}, "sites": [["Bi", "2e", 0.1803, 0.25, 0.0144], ["Sb", "2e", 0.3419, 0.25, 0.4112], ["Sb", "2e", 0.5783, 0.25, 0.1589], ["Sb", "2e", 0.9665, 0.25, 0.6916], ["S", "2e", 0.1245, 0.25, 0.4525], ["S", "2e", 0.2715, 0.25, 0.7945], ["S", "2e", 0.62, 0.25, 0.4437], ["S", "2e", 0.6159, 0.25, 0.9572], ["S", "2e", 0.7844, 0.25, 0.7751], ["S", "2e", 0.9591, 0.25, 0.1152]], "relaxed_in": "r²SCAN+rVV10", "starting_structure": "a calculated one from the Alexandria database"}, "values": {"gap_slope_with_pressure_meV_per_GPa": -71.3, "gap_slope_with_log_volume_eV": 2.28, "least_direct_gap_slope_with_log_volume_eV": 2.08, "hydrostatic_bulk_modulus_GPa": 32.0}, "ground_state": {"method": "r²SCAN+rVV10", "program": "dft", "energy_above_hull_meV_per_atom": 22, "band_gap_eV": 0.98, "band_gap_with_spin_orbit_eV": 0.86, "magnetic_order": "none"}, "notes_on_the_results": {"notes": ["With 2% less and more volume (steps of 0.02 in ln V), and the shape and atoms relaxed, the pressure changes by +0.70 and −0.58 GPa, which is a bulk modulus of 32.0 GPa. Each 1% of volume changes a by 0.40%, b by 0.13% and c by 0.52%, and the angles too.", "The r²SCAN+rVV10 gap changes by −48 meV when squeezed and by +44 meV when stretched, so dE/d ln V is 2.28 eV and dE/dP is −71.3 meV per GPa.", "The least direct gap changes by −43 meV when squeezed and by +41 meV when stretched, so its dE/d ln V is 2.08 eV and its dE/dP is −65.1 meV per GPa."]}, "run_times": {"this_property": ["r²SCAN+rVV10 relaxation in a fixed cell, 7 runs (20 atoms, 90 k-points): from 32 s (5 steps) to 51 s (8 steps) on 16 vCPUs (AMD EPYC), summing to 4.6 min.", "r²SCAN+rVV10 single point with band energies, 3 runs (20 atoms): from 9 s (20 k-points, bands at 34 k-points) to 12 s (48 k-points, bands at 30 k-points) on 16 vCPUs (AMD EPYC), summing to 32 s.", "Together these used 82 vCPU-minutes."]}}